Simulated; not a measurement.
{"material": "amorphous SiO₂/largely crystalline HfO₂ with an oxide layer of 75% Al and 25% Gd", "family": "dipole layers between amorphous silica and largely crystalline hafnia", "design": {"dopant": "Al", "codopant": "Gd", "share": 25}, "added_cations_1e14_per_cm2": {"Al": 5.44, "Gd": 1.81}, "method": "Learned potentials made this structure. NEP89 quenched the two films, and PET-MAD relaxed them, and then, with every mass set to 25 u, melted the middle of the stack at 5000 K, held it at 3200 K for 4.5 ps, cooled it to 1400 K in 9 ps and then to 100 K, and relaxed it. r²SCAN in VASP at 420 eV (PAW, Γ point, dipole correction) then relaxed it for up to 12 steps, towards 0.12 eV/Å. Atoms tagged 0 stayed where the potentials put them, and those tagged 2 moved as one body. A threshold shift is the vacuum step of a blank, which is the same stack with a layer of HfO₂, less this stack's. The learned potential is poor for open 4f shells, so it melted Y in place of Gd, and only the DFT relaxation tells the two apart. There Gd is trivalent, with its 4f electrons held in the core, so their levels are left out of the gap. Our DFT code has no PAW file of Eu, Gd or Yb with 4f in the core, so VASP calculated these cells. The undoped ones are our DFT code's.", "check_against_measurements": "This method missed its check: for six elements, differences between mean shifts were 0.32 V off, where 0.25 was allowed and predicting no change gives 0.44. That supports a large change's direction, and not its size. The other quantities are unchecked. Measured with Al alone, in other stacks: +40 mV for each 10¹⁴/cm² (Suarez-Segovia et al., IEEE Electron Device Letters), and +0.12 V for 0.56 nm of its oxide (Zheng et al., IEEE Transactions on Electron Devices, 2022). Measured with Gd alone, in other stacks: about −0.35 V from a cap of unknown dose, though +0.11 V without the gate's silicon overlayer (Caraveo-Frescas et al., Applied Physics Letters, 2012).", "limits": "There is no silicon channel, gate metal or fixed charge, and the layer was put at the interface by hand. The potentials have no explicit long-range electrostatics. PET-MAD's energies favour large dipoles more than r²SCAN's do, so it probably exaggerates differences between layers. The slab's free faces can set its gap. The melt's height is fixed by an assumed volume for each oxide, which the added thickness mostly repeats.", "note": "This is one small glass. Its step scatters from glass to glass by 0.6 to 1.2 V, depending on the layer, so only the mean of many is a prediction. A state's shares are of its weight inside VASP's PAW spheres, and another division would give other shares.", "zero_of_the_shifts": "The blank only adds HfO₂ to HfO₂, which should shift nothing, yet its vacuum step lies 0.26 ± 0.05 V from that of the stack with no layer, for an unknown cause. So the zero of these shifts is unsure by about that much, and those from the blank were mostly more negative than the measured ones. This layer's mean shift is negative from the blank and positive from the stack with no layer, so the calculation doesn't show which way it moves a threshold.", "threshold_shift_of_all_cells_V": {"mean": -0.094, "standard_error": 0.076, "cells": 127, "mean_from_the_stack_with_no_layer": 0.171}, "r2SCAN": {"vacuum_step_hafnia_less_silica_eV": -1.626, "slab_gap_eV": 4.011, "highest_filled_state_shares": {"O": 0.91, "Si": 0.0, "Hf": 0.08, "Al": 0.01, "Gd": 0.0}, "lowest_empty_state_shares": {"O": 0.14, "Si": 0.0, "Hf": 0.86, "Al": 0.0, "Gd": 0.0}, "threshold_shift_V": 0.257, "largest_force_left_eV_per_angstrom": 0.091, "dopants": {"Al": {"effective_coordination_number": 4.06, "oxygen_bond_angstrom": 1.785, "share_of_its_oxygens_on_Si": 0.41, "share_of_its_oxygens_on_Hf": 0.55}, "Gd": {"effective_coordination_number": 3.73, "oxygen_bond_angstrom": 2.225, "share_of_its_oxygens_on_Si": 0.67, "share_of_its_oxygens_on_Hf": 0.44}}, "Si_O_Si_bridges": 40, "oxygens_on_one_Si": 16, "O_O_bonds": 0}, "structure_from_the_learned_potentials": {"cell_angstrom": [10.5, 10.5, 29.0], "elements": "O O Si O O O O Si Si O O Si O O O Si O O Si Si Si O O Si O O O Si O O Si Si O O O O O Si Si O O O Si Si O O Si O O Si O O O O O O O O O Si O Si Si O O O O Si Si O O Si Hf O O O Hf Hf O O O Hf O Hf O Hf Hf O O Hf Hf O O O O Hf O O O O Hf Hf O Hf Hf O O O O O O O O O Hf Hf Hf Hf O O O O O Hf O O Hf O O O O Hf O O O Hf Hf O O O Hf O O O Al O Al O O O Gd Al O Al O O O O Al O O Gd Al O", "tags": "10001011101011000110110111110011001110110101000100010101111001010000100011221212111121222222212221121212211211221112122212211111111212221122122111111111111111111111", "positions_angstrom": [[8.171, 2.135, 10.591], [0.514, 7.755, 8.162], [7.578, 5.099, 6.201], [5.448, 2.96, 7.555], [0.152, 2.536, 10.4], [6.96, 9.418, 5.983], [9.696, 6.332, 9.727], [10.478, 3.524, 11.728], [3.467, 0.054, 9.54], [1.35, 4.02, 5.616], [5.043, 7.398, 14.018], [0.034, 3.964, 6.601], [3.184, 0.449, 11.123], [7.31, 9.101, 12.847], [3.249, 5.728, 5.846], [6.077, 6.374, 8.454], [7.47, 6.648, 5.627], [9.319, 4.638, 11.613], [9.556, 1.342, 10.29], [3.808, 7.034, 6.611], [6.99, 1.865, 11.62], [9.687, 0.196, 11.409], [5.039, 7.69, 5.782], [1.461, 4.103, 15.427], [1.477, 4.08, 11.9], [7.21, 9.012, 10.245], [6.02, 0.782, 10.903], [5.482, 4.532, 10.895], [6.71, 7.757, 7.887], [0.316, 5.029, 7.792], [6.219, 10.166, 9.72], [6.949, 10.29, 13.887], [4.504, 6.445, 7.985], [2.979, 3.756, 7.688], [9.7, 1.219, 15.358], [7.808, 9.972, 15.194], [0.155, 6.835, 12.199], [4.164, 3.02, 8.512], [9.433, 6.225, 11.325], [1.507, 0.86, 12.853], [4.05, 3.232, 5.364], [1.81, 6.271, 9.824], [5.555, 2.891, 5.948], [2.259, 10.062, 12.165], [9.461, 0.794, 8.795], [3.743, 1.508, 8.92], [9.966, 0.881, 7.265], [4.741, 9.569, 9.502], [0.534, 10.145, 6.952], [2.902, 4.169, 6.096], [2.411, 9.718, 8.692], [6.119, 5.705, 9.962], [6.595, 4.036, 5.436], [6.232, 3.306, 11.703], [0.008, 2.388, 6.988], [10.435, 9.377, 14.341], [4.757, 5.203, 12.186], [5.417, 7.678, 11.581], [2.9, 6.885, 12.586], [0.559, 6.25, 8.803], [9.084, 4.483, 6.035], [6.99, 8.14, 11.607], [1.488, 8.949, 7.606], [4.39, 3.742, 9.967], [8.576, 0.774, 6.455], [6.12, 1.372, 5.773], [6.996, 5.216, 7.736], [7.029, 0.372, 6.709], [4.522, 6.777, 12.63], [2.605, 8.134, 6.72], [6.599, 0.377, 8.334], [6.583, 7.89, 6.263], [1.689, 2.096, 18.414], [2.78, 0.324, 18.105], [6.522, 5.58, 23.628], [1.603, 0.332, 21.822], [4.686, 4.03, 19.62], [2.714, 9.078, 22.104], [0.791, 6.983, 18.723], [9.38, 3.83, 21.624], [5.562, 5.8, 19.917], [4.667, 7.491, 19.544], [7.466, 1.19, 13.072], [9.478, 3.696, 19.466], [4.08, 2.082, 23.593], [9.475, 7.462, 19.416], [0.128, 0.328, 23.209], [4.133, 0.332, 21.628], [9.329, 2.081, 23.584], [2.717, 2.081, 22.113], [7.964, 5.579, 22.1], [9.327, 5.584, 23.58], [6.524, 9.074, 23.629], [2.991, 2.14, 19.999], [1.271, 2.08, 23.636], [5.379, 0.326, 23.213], [4.131, 3.828, 21.629], [3.038, 5.455, 19.973], [0.186, 1.908, 19.708], [6.85, 3.827, 21.822], [9.582, 9.766, 16.198], [5.377, 7.326, 23.207], [3.567, 8.417, 15.781], [5.378, 3.828, 23.214], [7.966, 2.078, 22.106], [3.036, 9.01, 19.97], [1.237, 2.807, 16.547], [1.6, 3.83, 21.823], [8.744, 5.574, 19.77], [0.184, 9.207, 19.74], [9.378, 7.328, 21.617], [6.85, 0.328, 21.819], [3.528, 3.836, 17.883], [8.115, 9.025, 19.973], [10.022, 0.667, 13.327], [0.125, 3.829, 23.212], [1.612, 9.043, 18.337], [2.714, 5.581, 22.107], [1.27, 5.582, 23.63], [9.382, 0.333, 21.622], [8.003, 6.9, 11.679], [4.128, 7.327, 21.623], [6.523, 2.076, 23.633], [4.211, 0.358, 19.579], [5.831, 2.516, 16.262], [10.374, 4.16, 15.082], [9.373, 0.324, 19.444], [0.807, 4.125, 18.759], [8.894, 3.018, 17.515], [5.598, 9.396, 19.452], [8.163, 2.12, 19.922], [0.125, 7.329, 23.204], [7.78, 0.224, 17.976], [1.597, 7.33, 21.812], [4.08, 9.077, 23.579], [7.964, 9.078, 22.099], [6.937, 2.189, 17.834], [6.187, 4.059, 18.213], [6.848, 7.328, 21.811], [1.272, 9.076, 23.629], [2.108, 5.559, 18.16], [9.329, 9.08, 23.574], [4.079, 5.582, 23.584], [5.468, 1.858, 19.227], [7.092, 9.036, 18.344], [2.607, 3.57, 14.446], [5.052, 4.024, 16.767], [10.007, 2.58, 12.943], [5.902, 7.821, 17.667], [5.381, 10.384, 14.158], [1.575, 7.839, 14.684], [4.617, 7.21, 16.582], [0.156, 0.276, 17.762], [4.38, 9.012, 14.362], [0.812, 8.559, 16.564], [4.809, 5.572, 16.14], [8.72, 8.322, 17.665], [2.911, 9.379, 13.485], [1.664, 7.147, 11.343], [3.359, 7.252, 17.998], [1.612, 8.914, 11.293], [2.875, 2.776, 12.547], [9.927, 2.785, 16.073], [1.818, 5.573, 16.083]]}, "structure_after_r2SCAN": {"cell_angstrom": [10.5, 10.5, 29.0], "elements": "O O Si O O O O Si Si O O Si O O O Si O O Si Si Si O O Si O O O Si O O Si Si O O O O O Si Si O O O Si Si O O Si O O Si O O O O O O O O O Si O Si Si O O O O Si Si O O Si Hf O O O Hf Hf O O O Hf O Hf O Hf Hf O O Hf Hf O O O O Hf O O O O Hf Hf O Hf Hf O O O O O O O O O Hf Hf Hf Hf O O O O O Hf O O Hf O O O O Hf O O O Hf Hf O O O Hf O O O Al O Al O O O Gd Al O Al O O O O Al O O Gd Al O", "tags": "10001011101011000110110111110011001110110101000100010101111001010000100011221212111121222222212221121212211211221112122212211111111212221122122111111111111111111111", "positions_angstrom": [[8.128, 2.14, 10.553], [0.514, 7.755, 8.162], [7.578, 5.099, 6.201], [5.448, 2.96, 7.555], [0.114, 2.565, 10.41], [6.96, 9.418, 5.983], [9.702, 6.338, 9.735], [10.44, 3.545, 11.742], [3.463, 0.057, 9.535], [1.35, 4.02, 5.616], [5.048, 7.474, 13.948], [0.034, 3.964, 6.601], [3.149, 0.459, 11.105], [7.235, 9.145, 12.837], [3.249, 5.728, 5.846], [6.077, 6.374, 8.454], [7.47, 6.648, 5.627], [9.284, 4.663, 11.626], [9.528, 1.362, 10.282], [3.808, 7.034, 6.611], [6.969, 1.886, 11.611], [9.654, 0.23, 11.419], [5.039, 7.69, 5.782], [1.461, 4.182, 15.422], [1.438, 4.103, 11.931], [7.228, 9.05, 10.236], [5.99, 0.797, 10.913], [5.483, 4.55, 10.891], [6.71, 7.757, 7.887], [0.316, 5.029, 7.792], [6.213, 10.186, 9.724], [6.947, 10.335, 13.887], [4.504, 6.445, 7.985], [2.979, 3.756, 7.688], [9.741, 1.284, 15.36], [7.878, 10.031, 15.148], [0.152, 6.841, 12.202], [4.164, 3.02, 8.512], [9.419, 6.247, 11.33], [1.468, 0.904, 12.842], [4.05, 3.232, 5.364], [1.809, 6.278, 9.827], [5.555, 2.891, 5.948], [2.217, 10.104, 12.155], [9.461, 0.794, 8.795], [3.743, 1.508, 8.92], [9.966, 0.881, 7.265], [4.739, 9.577, 9.505], [0.534, 10.145, 6.952], [2.902, 4.169, 6.096], [2.411, 9.718, 8.692], [6.134, 5.71, 9.961], [6.595, 4.036, 5.436], [6.213, 3.324, 11.712], [0.008, 2.388, 6.988], [10.446, 9.431, 14.336], [4.753, 5.24, 12.171], [5.415, 7.696, 11.504], [2.904, 6.925, 12.541], [0.559, 6.25, 8.803], [9.084, 4.483, 6.035], [6.982, 8.176, 11.589], [1.488, 8.949, 7.606], [4.392, 3.753, 9.962], [8.576, 0.774, 6.455], [6.12, 1.372, 5.773], [6.996, 5.216, 7.736], [7.029, 0.372, 6.709], [4.522, 6.827, 12.576], [2.605, 8.134, 6.72], [6.599, 0.377, 8.334], [6.583, 7.89, 6.263], [1.668, 2.21, 18.407], [2.762, 0.457, 18.098], [6.545, 5.72, 23.581], [1.626, 0.472, 21.775], [4.689, 4.173, 19.586], [2.737, 9.218, 22.057], [0.797, 7.121, 18.71], [9.403, 3.97, 21.577], [5.551, 5.944, 19.864], [4.666, 7.636, 19.514], [7.452, 1.227, 13.065], [9.473, 3.83, 19.427], [4.103, 2.222, 23.546], [9.484, 7.592, 19.388], [0.151, 0.468, 23.162], [4.156, 0.472, 21.581], [9.352, 2.221, 23.537], [2.74, 2.221, 22.066], [7.987, 5.719, 22.054], [9.35, 5.724, 23.533], [6.546, 9.214, 23.582], [2.98, 2.263, 19.966], [1.294, 2.22, 23.589], [5.402, 0.466, 23.166], [4.154, 3.968, 21.582], [3.031, 5.576, 19.952], [0.164, 2.045, 19.678], [6.872, 3.967, 21.774], [9.621, 9.854, 16.187], [5.4, 7.466, 23.16], [3.578, 8.468, 15.751], [5.401, 3.967, 23.167], [7.989, 2.218, 22.059], [3.038, 9.142, 19.932], [1.22, 2.907, 16.55], [1.623, 3.969, 21.776], [8.756, 5.71, 19.754], [0.168, 9.332, 19.729], [9.401, 7.468, 21.57], [6.873, 0.468, 21.772], [3.53, 3.981, 17.865], [8.113, 9.153, 19.941], [9.989, 0.699, 13.323], [0.148, 3.969, 23.165], [1.592, 9.192, 18.334], [2.737, 5.721, 22.06], [1.293, 5.722, 23.583], [9.405, 0.473, 21.575], [8.006, 6.948, 11.688], [4.151, 7.467, 21.576], [6.546, 2.216, 23.586], [4.209, 0.497, 19.544], [5.81, 2.604, 16.266], [10.383, 4.227, 15.038], [9.368, 0.455, 19.419], [0.796, 4.255, 18.738], [8.885, 3.134, 17.486], [5.59, 9.545, 19.415], [8.161, 2.26, 19.888], [0.148, 7.469, 23.157], [7.774, 0.356, 17.963], [1.62, 7.47, 21.765], [4.103, 9.217, 23.532], [7.987, 9.218, 22.052], [6.927, 2.312, 17.828], [6.188, 4.17, 18.193], [6.871, 7.468, 21.764], [1.295, 9.216, 23.582], [2.095, 5.684, 18.161], [9.352, 9.22, 23.527], [4.101, 5.722, 23.537], [5.462, 1.987, 19.217], [7.093, 9.168, 18.321], [2.622, 3.637, 14.464], [5.049, 4.13, 16.741], [9.95, 2.6, 12.947], [5.91, 7.957, 17.642], [5.396, 10.446, 14.242], [1.568, 7.877, 14.654], [4.63, 7.297, 16.576], [0.154, 0.378, 17.771], [4.38, 9.071, 14.336], [0.843, 8.679, 16.566], [4.828, 5.674, 16.105], [8.735, 8.456, 17.65], [2.931, 9.444, 13.449], [1.646, 7.174, 11.329], [3.385, 7.33, 17.98], [1.547, 8.94, 11.317], [2.924, 2.846, 12.537], [9.911, 2.871, 16.044], [1.796, 5.649, 16.096]]}, "run_times": ["melt and quench of 2 cells with the learned potential PET-MAD, 64 runs (164 atoms): 2,095 to 5,584 s each on 4 vCPUs (AMD EPYC, Intel Xeon).", "r²SCAN relaxation in VASP, 128 runs (164 atoms): 663 to 18,390 s each on 16 vCPUs (AMD EPYC, Intel Xeon).", "HSE06 single point in VASP, 4 runs (164 atoms): 1,049 to 1,639 s each on 16 vCPUs (AMD EPYC, Intel Xeon)."]}